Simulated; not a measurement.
{"property": "core-level binding energies and their shifts (XPS)", "surface": "α-cristobalite SiO₂(101) with 4.9 OCH₃ per nm²", "species": "O2 (oxygen), after a reaction on the surface. It has become HO2 (with H from the slab, bonded to the surface's C). Within the slab 1 C–H bond opened.", "structure_from": "r²SCAN+rVV10 in our DFT code relaxed it, after a search with a learned potential. That search was for the whole adsorbate and met this product on the way, so other products may lie lower, and the barrier to it wasn't calculated. In that functional it lies at -1.23 eV from the clean slab and the free adsorbate.", "series": ["Core levels of the products of the adsorption of oxidants on α-cristobalite SiO₂(101) with 4.9 OCH₃ per nm², changing the oxidant", "Core levels of the products of the adsorption of O2 on α-cristobalite SiO₂(101), changing how the surface is ended"], "slab": "The slab was cut from the bulk crystal, with two sheets of tetrahedra. Its lowest layers are held at the bulk's places, and their cut bonds are capped with H. Its top was annealed with the learned potential PET-MAD-S 1.6, and r²SCAN+rVV10 then chose among several forms. Here its cell has 66 O, 32 Si, 32 H and 8 C in all, on 1.63 nm², which makes 0.61 of the added species per nm².", "definition": "A binding energy is the energy that takes one electron out of that atom's core shell, with the other electrons relaxed and the nuclei held, as in the main line of an X-ray photoelectron spectrum (XPS). It counts from the clean face's vacuum level, with the substrate's own lines held where they are on the clean face, as spectra are aligned in practice. A measured spectrum counts from the sample's Fermi level, and so lies several eV lower, so it's the distances between the lines here, the substrate's included, that compare with one. A shift is this line less the other, so that a positive one is a higher binding energy. Its initial-state part is the change in the depth of the shell's Kohn–Sham level without a hole, and its final-state part is the rest, which is negative where the hole is better screened. Satellites, multiplets and vibrations are left out.", "method": "Plane-wave PAW DFT in VASP 6.6.1, in r²SCAN, HSE06 and PBEsol, all on that one structure, with a cutoff of 450 eV, real-space projectors, Gaussian smearing of 0.05 eV, the Γ point, and the Coulomb kernel cut off across the vacuum. The PAW files are O, Si_GW, H and C. Each energy is the difference of two self-consistent total energies, with and without the hole (ΔSCF). The hole is spherical and has no spin, and the rest of the core is frozen. The runs have no spin. The electron leaves the slab. Our own classical correction turns the thin slab, with a hole in every cell, into a thick solid with one hole. It treats the hole as a charge in a layered dielectric (after Komsa and Pasquarello, Phys. Rev. Lett. 110, 095505, 2013), whose permittivity is the slab's own answer to a field in r²SCAN. With a hole the bands' fillings are held, with few or no empty bands, so VASP's warnings of too few bands and of their order are expected. The energy is minimised until a step gains under 3 meV, or for at most 16 steps (twice, if those still gain over 30), in PBEsol from the ground state's orbitals, and then in each other functional from the last one's. That aims at the state which grows out of the ground state, though where the hole pulls an empty level down, electrons can drift into it. Charges are Bader's, from critic2, and count the hole's own. They're only a rough guide to a shift, since a hole makes its atom's basin swell, and the border between two atoms of one element moves easily. So a species' gain of Bader electrons overstates what the hole draws from the slab, most of all where its atom is bonded to the surface. A bond here is a distance within about 0.4 Å of the sum of two covalent radii.", "scale": "The calculation gives only differences, so each functional is made to match one measured line of each element, which no shift depends on: O 1s at 539.9 eV in H2O gas (as given by Ozaki et al., 2016); C 1s at 290.84 eV in CH4 gas (as given by Wang and Chong, 2025); Si 2p3/2 at 107.1 eV in SiH4 gas (our estimate from the 107.3 eV that Ozaki et al., 2016 give for Si 2p, which we take for the doublet's centre).", "known_errors": "Our lab check was on OH, water and small molecules on oxides, half of them on TiO₂. r²SCAN missed 14 measured shifts between two lines of one element in one sample by 0.30 eV on average, or 11% of their mean size (HSE06 by 0.31 eV and PBEsol by 0.29 eV), and by 1.1 at most, and had the right sign in 14 of the 14 of 0.2 eV or more. It missed 4 distances between lines of unlike elements by 0.34 eV on average, or 0.16% (HSE06 by 0.26 eV and PBEsol by 0.53 eV), and by 0.5 at most. That met our own marks. It had no case like this one, with such a species on this sort of substrate, so these values' errors may be larger. On the molecules by which we chose the PAW files, r²SCAN's shifts differed on average from those of all-electron PySCF, whose whole core relaxes, by 0.03 eV for O (2%; 8 molecules; 0.05 eV in the final-state part alone), 0.05 eV for C (1%; 10 molecules; 0.03 eV in the final-state part alone) and 0.18 eV for Si (7%; 6 molecules; 0.11 eV in the final-state part alone). In tests on a few insulators and semiconductors, a line moved by 0.03 eV on average and 0.16 at most with the holes twice as far apart, at the same coverage (21 holes, in PBEsol); by 0.03 eV on average and 0.10 at most with a thicker slab (9 holes, in PBEsol); by 0.01 eV on average and 0.08 at most with a finer k-mesh (15 holes, in PBEsol); by 0.03 eV on average and 0.13 at most with a cutoff of 600 eV and exact projectors (9 holes, in r²SCAN). Between our thin slabs of one compound, the distance of the substrate's own lines from each other varies by up to about 0.4 eV (0.7 in SrTiO₃). No shift of a surface species from a free molecule was checked against measurements, and such a one also has the error of the face's vacuum level. The lines are for this coverage, and include the field of the species in the other cells. In three PBEsol tests outside metals, a quarter of the coverage moved a line by 0.14 to 0.37 eV, or 14 to 27% of the species' change to the vacuum level. A line also depends on its structure: bonds 0.02 Å shorter moved one molecule's Hf 4f by 0.22 eV.", "substrate": {"about": "Its own lines are of a hole on one atom near the clean slab's middle, which is only 5 Å under its outermost atoms, moved by their initial-state shifts to the mean of that element's atoms there.", "binding_energy_eV": {"Si 2p3/2": {"r²SCAN": 107.61, "HSE06": 107.63, "PBEsol": 107.39}, "O 1s": {"r²SCAN": 536.85, "HSE06": 536.8, "PBEsol": 536.86}}, "electronic_permittivity_in_the_slab's_middle_in_r²SCAN": 2.2, "change_of_the_vacuum_level_from_the_clean_face's_in_r²SCAN_eV": 0.27}, "lines": [{"line": "O 1s", "atom": "O1", "which_is": "O in HO2, bonded to O, and to C of the surface", "atoms_like_it_with_itself": 1, "bond_lengths_ang": {"O": [1.46], "surface C": [1.4]}, "height_over_the_clean_face's_outermost_heavy_atom_ang": -0.1, "doubt": "Its energy was slow to settle, probably as electrons drifted into a level that the hole pulls down. So every functional's value may include some or all of that transfer, and a measured line may be split, or lie higher. ", "binding_energy_eV": {"r²SCAN": 538.76, "HSE06": 538.83, "PBEsol": 538.82}, "shifts": [{"from": "the substrate's own line", "eV": {"r²SCAN": 1.91, "HSE06": 2.03, "PBEsol": 1.96}, "initial-state_part_in_r²SCAN_eV": 1.77, "final-state_part_in_r²SCAN_eV": 0.14}, {"from": "free H2O's O bonded to 2 H", "eV": {"r²SCAN": -1.14, "HSE06": -1.07, "PBEsol": -1.08}, "initial-state_part_in_r²SCAN_eV": 1.37, "final-state_part_in_r²SCAN_eV": -2.51}], "in_r²SCAN": {"bader_charge_without_and_with_the_hole_e": [-0.61, -0.31], "species'_gain_of_bader_electrons_with_the_hole": 0.35, "correction_for_the_hole's_images_already_included_eV": 2.1}}, {"line": "O 1s", "atom": "O2", "which_is": "O in HO2, bonded to H and O", "atoms_like_it_with_itself": 1, "bond_lengths_ang": {"H": [0.97], "O": [1.46]}, "hydrogen_bonds": ["donated to O, 1.98 Å from the H"], "height_over_the_clean_face's_outermost_heavy_atom_ang": 0.2, "doubt": "Its energy was slow to settle, probably as electrons drifted into a level that the hole pulls down. So every functional's value may include some or all of that transfer, and a measured line may be split, or lie higher. ", "binding_energy_eV": {"r²SCAN": 538.2, "HSE06": 538.3, "PBEsol": 538.16}, "shifts": [{"from": "the substrate's own line", "eV": {"r²SCAN": 1.35, "HSE06": 1.5, "PBEsol": 1.3}, "initial-state_part_in_r²SCAN_eV": 1.26, "final-state_part_in_r²SCAN_eV": 0.09}, {"from": "free H2O's O bonded to 2 H", "eV": {"r²SCAN": -1.7, "HSE06": -1.6, "PBEsol": -1.74}, "initial-state_part_in_r²SCAN_eV": 0.85, "final-state_part_in_r²SCAN_eV": -2.55}], "in_r²SCAN": {"bader_charge_without_and_with_the_hole_e": [-0.65, -0.4], "species'_gain_of_bader_electrons_with_the_hole": 0.32, "correction_for_the_hole's_images_already_included_eV": 2.1}}, {"line": "C 1s", "atom": "C3", "which_is": "surface C bonded to 2 H and O, and to O of the species", "atoms_like_it_with_itself": 1, "bond_lengths_ang": {"H": [1.09, 1.1], "O": [1.4], "species O": [1.4]}, "height_over_the_clean_face's_outermost_heavy_atom_ang": -0.1, "binding_energy_eV": {"r²SCAN": 292.77, "HSE06": 292.84, "PBEsol": 292.65}, "in_r²SCAN": {"bader_charge_without_and_with_the_hole_e": [1.06, -0.02], "correction_for_the_hole's_images_already_included_eV": 2.09}}], "agreement_of_the_functionals": {"shifts_whose_sign_they_agree_on": 4, "shifts_whose_sign_they_disagree_on": 0, "their_mean_span": "0.13 eV, or 9% of the shifts' mean size"}, "clean_face's_top_atoms'_binding_energies_in_r²SCAN_eV": ["C bonded to 3 H and O, 0.0 Å deep: 291.12", "O bonded to C and Si, 0.8 Å deep: 537.05", "O bonded to 2 Si, 2.3 Å deep: 537.03", "O bonded to C and Si, 1.3 Å deep: 537.11", "O bonded to 2 Si, 2.7 Å deep: 536.99"], "structure": {"about": "In Å, with z along the outward normal. The atoms with lines are numbered, and the rest of the species and the slab's nearest atoms follow.", "cell_ang": [[12.857, 0.0, 0.0], [-2.052, 12.692, 0.0], [0.0, 0.0, 21.0]], "atoms": ["O1 0.00 0.00 0.00", "O2 -1.13 0.87 0.30", "C3 1.13 0.81 -0.06", "H -1.68 0.73 -0.49", "H 1.18 1.48 0.80", "H 1.96 0.09 -0.05", "O 1.19 1.62 -1.21", "O -2.73 0.54 -2.17", "H -2.44 -1.43 -0.06", "H -1.27 3.49 -0.13", "Si 1.18 1.01 -2.73", "Si -1.78 1.30 -3.25", "H -3.03 3.32 0.09", "O -0.32 0.63 -3.22", "O 2.06 -0.34 -2.78", "C -3.48 -1.74 0.04", "H 2.21 3.75 -0.30", "O -1.64 2.85 -2.83", "Si -4.07 -0.39 -2.20", "O -4.37 -0.90 -0.70", "C -2.21 4.03 -0.06", "H -3.77 -1.67 1.09", "O 0.98 -2.68 -2.19"]}, "run_times": ["the ground state of a slab in VASP, in PBEsol and then r²SCAN and then HSE06, with its answer to a field (138 atoms): 1,374 s on 16 vCPUs (AMD EPYC).", "a core hole of a slab in VASP, in PBEsol and then r²SCAN and then HSE06, 3 runs (138 atoms): 656 to 1,111 s each on 16 vCPUs (AMD EPYC, Intel Xeon)."]}